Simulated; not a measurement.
{"formula": "Na2HPO4·H2O", "space_group": "P-1", "property": "Seebeck coefficient against doping and temperature", "of": {"carriers": "electrons"}, "method": {"name": "Boltzmann equation at a constant relaxation time, on r²SCAN's bands with spin–orbit coupling", "program": "The DFT code and BoltzTraP2 26.3.1", "known_error": "In our only tests with gaps over 1 eV in r²SCAN, on three oxides and TiCoSb, whose gaps reach 2.2 eV, it fell short of all 14 measured coefficients, typically by a third."}, "notes": ["BoltzTraP2 interpolated the bands from 200 k-points that symmetry leaves distinct, and misses further points near the edges by about 1 meV.", "Each mass is that of one parabolic band with as many electrons and the same conductivity or Seebeck coefficient.", "The values without an axis are for grains of all orientations side by side. In so low a symmetry the axes are the conductivity's principal ones, which are found anew at each doping and temperature.", "While one sign of carrier conducts, the coefficient depends on how the relaxation time changes with energy, and not on its length. The second set of values has scattering in proportion to the density of states, which in doped crystals missed measurements by more, nearly always falling short, and sometimes had the wrong sign.", "The highest power factor is sought among the dopings of 10¹⁷ to 10²¹ per cm³ that give the coefficient the carriers' own sign, and leave the Fermi level within 0.5 eV of the gap.", "Doping only moves the Fermi level in the static crystal's bands, which is crude at 10²¹ per cm³. Phonon drag and polarons are left out, and whether the crystal can be so doped or so heated isn't calculated.", "The remaining notes are on the crystal's structure and ground state.", "The gap in r²SCAN is typically 20 to 30% too narrow, by our tests."], "caution": "Some of these results are doubtful; see the notes after them.", "structure": {"cell": {"a": 5.547, "b": 5.689, "c": 7.894, "alpha": 103.38, "beta": 107.89, "gamma": 102.33}, "sites": [["Na", "2i", 0.0166, 0.1647, 0.2147], ["Na", "2i", 0.2329, 0.7771, 0.4301], ["H", "2i", 0.2505, 0.3623, 0.9437], ["H", "2i", 0.3007, 0.7829, 0.1156], ["H", "2i", 0.4454, 0.0719, 0.1589], ["P", "2i", 0.3695, 0.4151, 0.7057], ["O", "2i", 0.2048, 0.2682, 0.8084], ["O", "2i", 0.2715, 0.9414, 0.0992], ["O", "2i", 0.2707, 0.6413, 0.6883], ["O", "2i", 0.3038, 0.2142, 0.5203], ["O", "2i", 0.3323, 0.5058, 0.1715]], "relaxed_in": "r²SCAN", "starting_structure": "a calculated one from the Materials Project"}, "values": {"net_doping_per_cm3": [1e+18, 1e+19, 1e+20, 1e+21], "seebeck_coefficient_microvolt_per_K": {"300 K": [-406, -215, -69, null], "600 K": [-495, -300, -125, null], "900 K": [-548, -352, -167, null]}, "seebeck_coefficient_with_scattering_by_density_of_states_microvolt_per_K": {"300 K": [-357, -172, -46, null], "600 K": [-448, -254, -90, null], "900 K": [-500, -304, -126, null]}, "seebeck_coefficient_by_axis_microvolt_per_K": {"best conducting": {"300 K": [-406, -215, -69, null], "600 K": [-496, -300, -125, null], "900 K": [-549, -352, -167, null]}, "second": {"300 K": [-405, -214, -69, null], "600 K": [-495, -300, -125, null], "900 K": [-548, -351, -167, null]}, "third": {"300 K": [-406, -215, -69, null], "600 K": [-495, -300, -125, null], "900 K": [-548, -352, -167, null]}}, "conductivity_over_relaxation_time_1e18_per_ohm_m_s": {"300 K": [0.055, 0.55, 5.4, null], "600 K": [0.054, 0.54, 5.3, null], "900 K": [0.053, 0.53, 5.2, null]}, "conductivity_over_relaxation_time_by_axis_1e18_per_ohm_m_s": {"best conducting": {"300 K": [0.057, 0.56, 5.5, null], "600 K": [0.056, 0.55, 5.4, null], "900 K": [0.055, 0.54, 5.4, null]}, "second": {"300 K": [0.055, 0.55, 5.3, null], "600 K": [0.054, 0.54, 5.3, null], "900 K": [0.053, 0.53, 5.2, null]}, "third": {"300 K": [0.054, 0.54, 5.2, null], "600 K": [0.053, 0.53, 5.2, null], "900 K": [0.052, 0.52, 5.1, null]}}, "fermi_level_above_the_conduction_band_bottom_eV": {"300 K": [-0.06, 0.01, 0.15, null], "600 K": [-0.17, -0.04, 0.13, null], "900 K": [-0.3, -0.12, 0.11, null]}, "conductivity_mass_in_electron_masses": {"300 K": [0.51, 0.51, 0.53, null], "600 K": [0.52, 0.52, 0.53, null], "900 K": [0.53, 0.53, 0.54, null]}, "seebeck_mass_in_electron_masses": {"300 K": [0.5, 0.51, 0.51, null], "600 K": [0.51, 0.51, 0.51, null], "900 K": [0.51, 0.51, 0.51, null]}, "highest_power_factor_over_relaxation_time_1e10_W_per_m_K2_s": {"300 K": 3.0, "600 K": 8.3, "900 K": 15}, "doping_at_that_power_factor_per_cm3": {"300 K": 3e+19, "600 K": 9e+19, "900 K": 2e+20}, "seebeck_coefficient_at_that_power_factor_microvolt_per_K": {"300 K": -129, "600 K": -132, "900 K": -135}, "gap_of_these_bands_eV": 5.7}, "ground_state": {"method": "r²SCAN", "program": "dft", "energy_above_hull_meV_per_atom": 0, "magnetic_order": "none"}, "notes_on_the_results": {"notes": ["The bands have a gap of 5.70 eV, against a gap of 5.70 eV without spin–orbit coupling.", "Within 0.3 eV of their bottom, the conduction bands have minima at Γ (one valley).", "A null Seebeck coefficient at one doping is where the Fermi level would lie over 0.5 eV beyond the gap, which wasn't calculated."]}, "run_times": {"this_property": ["r²SCAN+SOC single point with band energies, 3 runs (22 atoms, 48 k-points): from 12 s (bands at 20 k-points) to 31 s (bands at 109 k-points) on 16 vCPUs (AMD EPYC), summing to 65 s.", "BoltzTraP2, band interpolation and Boltzmann transport (22 atoms, 9 bands, 200 irreducible k-points): 8 s on 4 vCPUs (AMD EPYC).", "BoltzTraP2, band interpolation and search for valleys (22 atoms, 9 bands, 200 irreducible k-points): 4 s on 4 vCPUs (AMD EPYC).", "Together these used 18 vCPU-minutes."]}}